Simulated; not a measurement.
{"formula": "LiMnVF6", "space_group": "P321", "property": "relaxed structure and formation energy", "method": {"name": "r²SCAN+U (U = 1.7 eV on Mn and 1 eV on V)", "program": "dft", "known_error": "On oxides and halides with a U in our tests, it missed measured formation enthalpies by 0.03 eV per atom and volumes by 1% on average. Its competing phases and elements may have used any of our builds. Put on one zero, their energies agreed within 0.13 meV per atom in nine of ten, but about one magnetic run in fifty ended in another state."}, "notes": ["A learned potential took the relaxation's first steps, and DFT finished it. No distortion of lower symmetry was looked for, except any that an order of spins or orbitals brings, so the crystal may be unstable against one.", "The hull is built from a list of measured and predicted phases of these elements, in the same method. Most of those were relaxed by a learned potential and then loosely by DFT, which in a few left the potential's cell as it was.", "The energies of the metals with a U, and of O₂, F₂ and Cl₂, each have a shift that is fitted to measured formation enthalpies.", "In our tests on fluorides of Cr and Co, the method favoured the metal's higher valence by about 0.2 eV per metal atom, which bears on the energy above the hull.", "A label such as Li1 counts that element's sites, in the structure's order.", "The formation energy is relative to bcc Li, Mn's fitted energy, V's fitted energy and F₂'s fitted energy.", "In our tests on five chlorides and bromides, the gap in r²SCAN with a U was up to 1.5 eV too narrow. We have tested no fluoride, whose gap may be several eV too narrow.", "r²SCAN+U can choose the wrong magnetic order, or give one to a crystal that really has none."], "caution": "Some of these results are doubtful; see the notes after them.", "structure": {"cell": {"a": 8.702, "c": 4.65}, "sites": [["Li", "1a", 0, 0, 0], ["Li", "2d", "1/3", "2/3", 0.5066], ["Mn", "3e", 0.6457, 0, 0], ["V", "3f", 0.314, 0, 0.5], ["F", "6g", 0.1094, 0.5314, 0.2735], ["F", "6g", 0.107, 0.2206, 0.2421], ["F", "6g", 0.2184, 0.7787, 0.7255]], "relaxed_in": "r²SCAN+U (U = 1.7 eV on Mn and 1 eV on V)", "before_relaxation": {"source": "a measured one from the Crystallography Open Database", "space_group": "P321", "cell": {"a": 8.711, "c": 4.653}, "sites": [["Li", "1a", 0, 0, 0], ["Li", "2d", "1/3", "2/3", 0.4993], ["Mn", "3e", 0.6465, 0, 0], ["V", "3f", 0.3142, 0, 0.5], ["F", "6g", 0.108, 0.5316, 0.2704], ["F", "6g", 0.1086, 0.2219, 0.243], ["F", "6g", 0.2183, 0.7806, 0.7232]]}}, "values": {"formation_energy_eV_per_atom": -3.135, "energy_above_hull_meV_per_atom": 0, "band_gap_eV": 1.87, "gap_is_direct": true, "least_direct_gap_eV": 1.87, "density_g_per_cm3": 3.7, "volume_Å3_per_atom": 11.3, "magnetic_order": "ferrimagnetic", "kind_of_order_is_decided_in_this_method": false, "net_moment_μB_per_formula_unit": 3.0, "dimensions_of_bonding": 3, "is_polar": false, "nearest_neighbours_Å": {"V–F": 1.93, "Li–F": 1.99, "Mn–F": 2.09}, "neighbours": {"Li1 and Li2": "6 F at 1.99 to 2.02 Å [LiF₆ octahedron, angles 81 to 96°]", "Mn": "6 F (2 at 2.09, 2 at 2.11 and 2 at 2.18 Å) [MnF₆ octahedron, angles 81 to 97°]", "V": "6 F (2 at 1.93, 2 at 1.95 and 2 at 1.97 Å) [VF₆ octahedron, angles 83 to 97°]", "F1, F2 and F3": "1 V at 1.93 to 1.97 Å, 1 Li at 1.99 to 2.02 Å and 1 Mn at 2.09 to 2.18 Å"}, "shortest_distances_of_other_pairs_Å": {"Li–V": 2.99, "Li–Mn": 3.08, "Mn–V": 3.71}, "lowest_mixture_of_other_formulas": [{"formula": "LiVF4", "space_group": "P2_1/c", "share_of_atoms": 0.667, "formation_energy_eV_per_atom": -3.208, "structure_is_from": "the Materials Project"}, {"formula": "MnF2", "space_group": "P4_2/mnm", "share_of_atoms": 0.333, "formation_energy_eV_per_atom": -2.953, "structure_is_from": "the Materials Project"}], "energy_above_that_mixture_meV_per_atom": -13}, "measured": ["Measured at 293 K: a = 8.711 Å and c = 4.653 Å (European Journal of Solid State and Inorganic Chemistry 25, 359, 1988; COD 4030184). The relaxed volume is 0.3% smaller. In the measured cell, the relaxed fractional coordinates put every atom within 0.04 Å of its measured place.", "Measured: density 3.705 g/cm³ (trigonal, LiMnGaF6 type, X-ray density).", "Measured: volume 11.32 Å³/atom (293 K, diffraction)."], "notes_on_the_results": {"notes": ["Through its 6 F, Li1 shares edges with 3 Mn, and corners with 6 V. Through its 6 F, Li2 shares edges with 3 V, and corners with 6 Mn. Through its 6 F, Mn shares an edge with 1 Li, and corners with 4 Li and 6 V. Through its 6 F, V shares edges with 2 Li, and corners with 2 Li and 6 Mn.", "Another structure of this formula, a measured one (COD 4030185) in space group P4_2nm, lies 8 meV per atom above the crystal.", "The relaxed crystal is itself among the listed phases, one from the Materials Project, and the Materials Project or the COD lists a sample in its space group.", "The magnetic order is undecided, since the lowest states are too close to rank with confidence.", "Occupations of the d shells' natural orbitals, out of 1 for each spin, with U = 1.7 eV on Mn and 1 eV on V: Mn, majority 1.00 × 3, 0.99 × 2 and minority 0.07, 0.06, 0.02 × 3; V, majority 0.99 × 2, 0.20, 0.18, 0.11 and minority 0.18, 0.17, 0.09, 0.07 × 2.", "The electrons with a U may settle in several states, and this is the lowest that a search found in this cell.", "The band gap is direct, at M. Both edges of the gap belong to the minority spin."]}, "run_times": {"relaxation_and_ground_state": ["The learned potential PET-OMat, first guess at the structure, which DFT may not use (27 atoms): 16 s on 4 vCPUs (AMD EPYC).", "r²SCAN+U single point, 7 runs (27 atoms, spin-polarised): from 29 s (36 k-points, light settings) to 36 s (36 k-points) on 4 vCPUs (AMD EPYC), summing to 3.7 min.", "r²SCAN+U single point, 16 runs (spin-polarised): from 16 s (54 atoms, 18 k-points, light settings) to 2.0 min (54 atoms, 90 k-points) on 16 vCPUs (AMD EPYC), summing to 8.3 min.", "r²SCAN+U search for the lowest filling of the orbitals, 2 runs (27 atoms, spin-polarised, light settings): 42 s (16 k-points) and 2.4 min (9 k-points) on 4 vCPUs (AMD EPYC).", "r²SCAN+U relaxation (27 atoms, 36 k-points, spin-polarised, 7 steps): 29 s on 16 vCPUs (AMD EPYC).", "r²SCAN+U single point with band energies, 2 runs (27 atoms, 180 k-points, spin-polarised): 28 s (bands at 20 k-points) and 49 s (bands at 55 k-points) on 16 vCPUs.", "Together these used 3.2 vCPU-hours."]}}